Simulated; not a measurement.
{"material": "amorphous Ga₂₇Si₁₉Sb₈Te₄₆", "family": "selector and phase-change alloys", "design": {"base": "Te", "second": "Si", "second_percent": 19, "third": "Ga", "third_percent": 27, "fourth": "Sb", "fourth_percent": 8}, "nominal_atomic_percent": {"Ga": 27.0, "Sb": 8.0, "Si": 19.0, "Te": 46.0}, "method": "One cell of this glass, which learned potentials quenched from the melt and DFT then relaxed. One cell's values scatter about the glass's. The melts were cooled under a load, which was chosen to bring six trial glasses near their measured densities. So fast a quench leaves more disorder than a real glass has, and the composition may really crystallise or unmix. VASP then calculated the cells in r²SCAN+rVV10 at one k-point, without spin. A cell counts as relaxed if no force is over 0.15 eV/Å. A learned potential proposes how the ions follow a strain or a field, and directions in which it slides are pinned. That can leave one cell's modulus a fifth too high. The moduli are Voigt's averages, an upper bound. Neighbours are counted within 0.4 Å of the sum of their covalent radii but not across four-membered rings, and their means are over the atoms. The mean bond length averages each kind of bond's median. The formation energy is from the elements' crystals and molecules, whose runs had their own cutoff and k-meshes, with no correction. The electrons' responses are plain r²SCAN's. The spectrum is of independent electrons on a finer mesh, with the empty bands raised by HSE06's shift. Tauc's line is fitted where α is 100,000 to 400,000 per cm. The index is at 1550 nm, from that spectrum alone. The index leaves out the defects' absorption, below the Tauc gap or under 0.25 eV in r²SCAN. A nearly gapless cell's index can be a fifth from the others'.", "check_against_measurements": {"summary": "Against measurements on chalcogenide films and glasses, this method's mean error, and its root-mean-square error in a change, were: density 3% low and 4% (32 cases, and 1 with no value); Young's modulus 14% low and 20% (32 cases); index 7% high and 11% (18 cases); dielectric constant κ 4% high and 24% (8 cases, and 2 with no value); Tauc gap 22% low and 29% (27 cases). Over amorphous materials of all sorts, they were 1% high and 2% for 50 bond lengths, and 1% high and 13% for 53 coordination numbers. Between like materials the Tauc gap did no better than predicting no change. There were too few cases to judge dielectric constant κ. No formation energy or thermal conductivity was compared.", "properties": {"density": {"bar": "met", "least_change_taken_as_resolved": "10%"}, "Young's modulus": {"bar": "missed, with an error in a change of 20%, against a bar of 13% and 44% for predicting no change", "least_change_taken_as_resolved": "22%"}, "refractive index": {"bar": "missed, with an error in a change of 11%, against a bar of 3.5% and 22% for predicting no change", "least_change_taken_as_resolved": "13%"}, "mean bond length": {"bar": "missed, with an error in a change of 2.7% among films, against a bar of 2% and 22% for predicting no change", "least_change_taken_as_resolved": "4%"}, "mean coordination number": {"bar": "missed, with an error in a change of 13% (15% among films), against a bar of 10% and 69% for predicting no change", "least_change_taken_as_resolved": "17%"}}, "failed": {"Tauc gap, between like materials": "an error in a change of 29%, against a bar of 9% and 24% for predicting no change"}}, "atoms_in_the_cell": {"Ga": 28, "Sb": 8, "Si": 19, "Te": 47}, "density_g_per_cm3": 4.958, "youngs_modulus_gpa": 33.04, "mean_coordination": 3.235, "mean_bond_length_angstrom": 2.608, "formation_energy_ev_per_atom": -0.098, "refractive_index": 3.496, "tauc_gap_ev": 1.056, "bulk_modulus_gpa": 24.487, "shear_modulus_gpa": 12.956, "hse06_gap_between_levels_at_gamma_ev": 0.258, "failures": ["It gave no response to a field. Its gap in r²SCAN is under 0.25 eV, which is too narrow for a finite field."], "structure_from_the_learned_potential": {"cubic_cell_side_angstrom": 14.659, "positions_angstrom": {"Ga": [[11.143, 13.241, 13.098], [0.719, 13.173, 3.628], [8.2, 5.874, 13.227], [11.628, 4.332, 9.968], [8.452, 2.986, 3.995], [1.762, 6.496, 12.372], [3.719, 4.145, 14.625], [13.425, 7.884, 8.691], [9.512, 2.781, 7.809], [5.023, 8.668, 11.396], [12.42, 1.162, 3.64], [14.407, 11.085, 6.906], [9.818, 10.529, 10.46], [7.175, 9.578, 6.61], [4.581, 13.031, 4.739], [4.663, 12.469, 12.608], [8.069, 6.054, 10.782], [10.804, 7.818, 1.577], [2.96, 1.542, 8.957], [1.62, 2.078, 1.652], [2.94, 8.492, 8.307], [9.93, 6.368, 5.511], [7.464, 13.82, 10.641], [1.789, 10.739, 12.309], [8.495, 9.706, 2.976], [12.363, 7.211, 12.288], [14.547, 0.322, 6.853], [12.013, 13.982, 9.878]], "Sb": [[1.971, 8.626, 4.167], [13.785, 4.886, 0.734], [4.656, 7.497, 3.389], [9.66, 7.919, 9.727], [4.117, 6.275, 7.606], [6.125, 7.292, 5.783], [14.401, 8.972, 0.191], [9.057, 0.252, 7.339]], "Si": [[6.337, 10.775, 8.539], [13.735, 7.402, 6.337], [11.861, 6.688, 10.029], [14.357, 6.668, 13.528], [1.565, 0.821, 3.643], [0.09, 2.202, 10.192], [14.147, 10.774, 11.434], [6.796, 0.187, 8.567], [6.498, 12.355, 3.492], [12.734, 9.505, 12.869], [4.391, 9.913, 9.509], [13.607, 10.325, 9.098], [5.363, 1.42, 2.366], [6.37, 3.581, 2.732], [7.614, 11.435, 10.414], [6.016, 4.566, 0.601], [12.968, 0.188, 1.475], [13.295, 1.03, 8.747], [13.99, 13.078, 5.595]], "Te": [[7.564, 3.344, 13.717], [1.071, 7.739, 10.0], [2.884, 11.786, 3.238], [12.378, 5.607, 5.15], [4.015, 0.982, 4.605], [2.3, 14.276, 7.327], [9.906, 0.123, 11.269], [10.81, 3.144, 2.909], [1.779, 4.765, 1.828], [1.88, 0.78, 11.254], [8.383, 11.438, 5.035], [13.582, 13.264, 11.987], [5.985, 0.003, 12.545], [5.413, 12.941, 7.468], [11.618, 13.659, 4.924], [14.034, 12.583, 1.458], [3.186, 11.943, 10.361], [1.437, 3.698, 8.652], [10.679, 6.205, 14.144], [3.817, 1.437, 0.333], [4.511, 4.592, 4.159], [2.921, 4.235, 12.195], [10.683, 10.387, 1.838], [2.628, 12.36, 14.189], [10.441, 10.646, 13.026], [14.58, 2.265, 4.957], [12.167, 3.074, 7.689], [10.654, 0.015, 0.514], [1.311, 6.297, 5.655], [6.077, 10.251, 2.109], [7.954, 0.535, 4.814], [13.314, 7.354, 2.326], [6.806, 14.065, 1.629], [13.199, 9.52, 5.132], [8.243, 4.477, 6.275], [11.404, 11.663, 8.666], [3.159, 8.581, 13.241], [8.793, 7.032, 3.205], [6.612, 10.479, 12.586], [2.364, 10.24, 6.46], [9.756, 8.606, 6.984], [6.464, 7.013, 0.159], [9.063, 3.622, 10.301], [5.531, 6.276, 10.305], [13.193, 3.369, 11.793], [14.381, 1.671, 14.602], [5.456, 2.296, 8.62]]}}, "structure_relaxed_by_dft": {"cubic_cell_side_angstrom": 14.685, "positions_angstrom": {"Ga": [[11.179, 13.32, 13.084], [0.723, 13.21, 3.626], [8.176, 5.906, 13.272], [11.636, 4.371, 10.014], [8.462, 3.091, 4.037], [1.732, 6.501, 12.343], [3.712, 4.21, 0.032], [13.443, 7.933, 8.757], [9.576, 2.797, 7.883], [4.996, 8.713, 11.364], [12.446, 1.198, 3.627], [14.461, 11.051, 6.882], [9.853, 10.584, 10.469], [7.139, 9.651, 6.592], [4.593, 13.021, 4.607], [4.715, 12.432, 12.638], [8.086, 6.097, 10.817], [10.849, 7.764, 1.589], [2.956, 1.543, 8.932], [1.645, 2.048, 1.597], [2.981, 8.448, 8.259], [9.903, 6.454, 5.569], [7.498, 13.835, 10.652], [1.759, 10.718, 12.367], [8.529, 9.699, 2.967], [12.344, 7.236, 12.333], [14.577, 0.404, 6.856], [12.082, 14.001, 9.893]], "Sb": [[1.845, 8.44, 4.135], [13.776, 4.863, 0.633], [4.51, 7.345, 3.416], [9.671, 7.97, 9.774], [4.305, 6.28, 7.582], [6.2, 7.356, 5.694], [14.443, 8.993, 0.201], [9.134, 0.239, 7.4]], "Si": [[6.319, 10.813, 8.541], [13.703, 7.382, 6.405], [11.873, 6.731, 10.065], [14.371, 6.701, 13.534], [1.559, 0.807, 3.612], [0.081, 2.266, 10.252], [14.139, 10.774, 11.47], [6.776, 0.165, 8.56], [6.548, 12.362, 3.397], [12.714, 9.533, 12.922], [4.355, 9.967, 9.471], [13.657, 10.352, 9.126], [5.387, 1.481, 2.425], [6.33, 3.65, 2.826], [7.625, 11.455, 10.388], [6.006, 4.682, 0.713], [13.015, 0.155, 1.481], [13.362, 1.052, 8.79], [14.015, 13.097, 5.633]], "Te": [[7.554, 3.399, 13.903], [1.129, 7.539, 9.905], [2.815, 11.725, 3.217], [12.324, 5.597, 5.206], [3.983, 0.952, 4.604], [2.257, 14.204, 7.391], [9.948, 0.16, 11.245], [10.789, 3.154, 2.85], [1.708, 4.737, 1.837], [1.952, 0.939, 11.362], [8.399, 11.47, 4.999], [13.652, 13.269, 12.005], [5.928, 0.02, 12.481], [5.421, 12.967, 7.426], [11.638, 13.778, 5.058], [14.034, 12.543, 1.511], [3.172, 11.977, 10.422], [1.454, 3.733, 8.684], [10.683, 6.174, 14.166], [3.903, 1.501, 0.342], [4.386, 4.535, 4.273], [3.063, 4.261, 12.201], [10.75, 10.339, 1.826], [2.618, 12.441, 14.192], [10.46, 10.742, 13.051], [14.635, 2.295, 4.933], [12.242, 3.109, 7.733], [10.691, 14.66, 0.544], [1.276, 6.254, 5.796], [6.161, 10.299, 1.998], [7.997, 0.621, 4.899], [13.357, 7.246, 2.299], [6.919, 14.22, 1.68], [13.204, 9.492, 5.141], [8.279, 4.488, 6.347], [11.479, 11.698, 8.659], [3.173, 8.573, 13.269], [8.82, 7.015, 3.202], [6.644, 10.474, 12.566], [2.36, 10.169, 6.39], [9.719, 8.68, 7.033], [6.502, 7.105, 0.217], [9.07, 3.656, 10.367], [5.539, 6.307, 10.305], [13.184, 3.376, 11.87], [14.503, 1.478, 14.561], [5.448, 2.28, 8.448]]}}, "run_times": ["melt and quench on a learned NEP in LAMMPS, and an anneal on PET-MAD-S 1.6, 6 runs (98 to 102 atoms): 966 to 1,303 s each on 4 vCPUs (AMD EPYC, Intel Xeon).", "r²SCAN+rVV10 relaxation in VASP, 6 runs (98 to 102 atoms): 308 to 1,407 s each on 16 vCPUs (AMD EPYC, Intel Xeon).", "r²SCAN response to a field in VASP, 3 runs (98 to 102 atoms): 1,467 to 2,914 s each on 16 vCPUs (AMD EPYC, Intel Xeon).", "r²SCAN+rVV10 elastic constants in VASP, 6 runs (98 to 102 atoms): 600 to 1,476 s each on 16 vCPUs (AMD EPYC, Intel Xeon).", "HSE06 levels in VASP, 4 runs (98 to 102 atoms): 138 to 203 s each on 16 vCPUs (AMD EPYC, Intel Xeon).", "r²SCAN optical spectrum in VASP, 4 runs (98 to 102 atoms): 424 to 603 s each on 16 vCPUs (AMD EPYC).", "r²SCAN+rVV10 force constants in VASP, 2 runs (98 to 102 atoms): 377 to 485 s each on 16 vCPUs (AMD EPYC, Intel Xeon).", "r²SCAN response to a field in VASP, with no result: 56 s on 16 vCPUs (Intel Xeon)."]}